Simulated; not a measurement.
{"formula": "Zr2CBi", "space_group": "R-3m", "property": "optical response and colour of a metal", "method": {"name": "r²SCAN", "program": "dft", "known_error": "In our tests on 21 metals, its reflectance near 633 nm missed the measured one by 4 percentage points in the median, but by 19 to 28 in copper, TiN and AuAl₂, and in an earlier test by 38 in VN."}, "notes": ["The spectrum is that of independent particles, without local fields or spin–orbit coupling. The free electrons' damping isn't calculated, but taken as 0.1 eV. The transitions between bands are smeared by 0.1 eV, and their lifetimes, which would smooth peaks and dips, are left out.", "A reflectance is a flat surface's at normal incidence, and the colour is that of its mirror reflection in daylight. They and ε are means over polarisations. The film is free-standing and has that mean ε, and the sunlight is AM1.5G. The sphere is far smaller than the wavelength, and a value for a range is a mean over photon energy. The dip is the lowest clear local minimum from 390 to 750 nm, and its place is only rough.", "The lowest plasmon is taken as the first energy at which ε₁ rises through zero with an ε₂ under 2, or under 5 if that zero is sharp. The strongest peak of energy loss can lie far higher. Over 8 eV ε₁ often grazes zero, so the plasmon can be many eV wide, and another zero could have counted. Its energy hasn't been tested against measurement."], "values": {"unscreened_plasma_energy_of_free_electrons_eV": 5.46, "least_unscreened_plasma_energy_over_polarisations_eV": 3.0, "polarisation_of_plasmon_and_onset": "across c", "lowest_plasmon_eV": 16.99, "interband_onset_eV": null, "reflectance_percent": {"450 nm": 45, "550 nm": 56, "633 nm": 51, "650 nm": 50}, "permittivity_at_633_nm": {"ε1": 2.0, "ε2": 17}, "dip_in_reflectance": {"wavelength_nm": 410, "reflectance_percent": 39}, "interband_ε2": {"0.5 eV": 45, "0.75 eV": 33, "1 eV": 32, "1.25 eV": 21, "1.5 eV": 15, "2 eV": 17, "3 eV": 9.5, "5 eV": 12}, "colour_CIELAB": {"L*": 79, "a*": -8, "b*": 10, "C*": 12}, "sunlight_absorbed_by_an_opaque_piece_percent": 41, "daylight_through_a_10_nm_film_percent": 25, "width_of_hyperbolic_range_eV": 0.0, "absorption_of_a_small_sphere_in_water_um2_per_um3": {"400 to 700 nm": 17, "700 to 1350 nm": 6.1}, "mean_interband_ε2_from_800_to_2500_nm": 28}, "structure": {"cell": {"a": 3.481, "c": 21.78}, "sites": [["Zr", "6c", 0, 0, 0.2794], ["C", "3a", 0, 0, 0], ["Bi", "3b", 0, 0, 0.5]], "relaxed_in": "r²SCAN", "starting_structure": "a calculated one from the Alexandria database"}, "ground_state": {"method": "r²SCAN", "program": "dft", "energy_above_hull_meV_per_atom": 48, "magnetic_order": "none"}, "notes_on_the_results": {"notes": ["The free electrons' plasma energy is 5.46 eV (6.3 across c and 3.0 along c). The plasmon is given for light polarised across c, where the crystal conducts best. That polarisation's ε₁ first rises through zero at 2.97 eV, but with an ε₂ of 9.7 that is too damped to count as a plasmon. The lowest zero that is sharp, or has little loss, is the plasmon at 16.99 eV.", "Up to 8 eV, the mean ε₂ of the transitions between bands has local peaks of 19 at 2.2 eV and 14 at 3.9 eV. For light polarised across c, the ε₂ of the transitions between bands is already over 1 at 0.3 eV, the lowest energy that is looked at, so no onset is given. A clear window, in which it stays under 1 just above the plasmon, is looked for only where the plasmon lies under 5 eV.", "At 633 nm, by axis, ε is −2.0 + 18i across c and 10 + 15i along c. Depending on the polarisation, it reflects 54% across c and 44% along c, a contrast of 10 points.", "Between 0.5 and 5 eV, a small sphere of it in water absorbs with its most prominent peak at 2.85 eV, where its cross-section for each volume is 25 μm² per μm³ and ε is −1.9 + 9.7i for the polarisation that absorbs most. By 5 eV that cross-section has risen further, to 48. The sphere's plasmon needs ε₁ near −3.5 and a small ε₂.", "From 3.77 eV to 4.91 eV, ε₁ is negative for one polarisation and positive for another, and that is the widest of several such stretches. But to count as hyperbolic it has to be larger in size than ε₂ in both, and no such range is 0.05 eV wide. Within that stretch it comes nearest at 4.38 eV, where ε is −1.6 + 9.6i across c and 2.3 + 14i along c.", "The remaining notes are on the crystal's structure and ground state.", "Another structure of this formula, one from Alexandria in space group P6_3/mmc, lies 46 meV per atom below the crystal."]}, "run_times": {"this_property": ["r²SCAN single point with independent-particle optics (4 atoms, 800 k-points, 56 bands, k·p interpolation between the k-points): 39 s on 4 vCPUs (Intel Xeon)."]}}